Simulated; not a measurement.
{"formula": "V5WCr4", "space_group": "P4/mmm", "property": "relaxed structure and formation energy", "method": {"name": "r²SCAN", "program": "dft", "known_error": "On magnetic metals in our tests, it missed measured formation enthalpies by 0.08 eV per atom and volumes by 2% on average. Its competing phases and elements may have used any of our builds. Put on one zero, their energies agreed within 0.13 meV per atom in nine of ten, but about one magnetic run in fifty ended in another state."}, "notes": ["A learned potential took the relaxation's first steps, and DFT finished it. No distortion of lower symmetry was looked for, except any that an order of spins or orbitals brings, so the crystal may be unstable against one.", "The values with spin–orbit coupling rest on a further run, with no atom moved and the spins started along c. All the others leave it out.", "The hull is built from a list of measured and predicted phases of these elements, in the same method. Most of those were relaxed by a learned potential and then loosely by DFT, which in a few left the potential's cell as it was.", "In our tests the cohesive energies of 22 transition metals missed by 0.4 eV per atom on average, and a compound carries its elements' errors in proportion.", "The states at the Fermi level are averaged over about 0.1 eV.", "A label such as V1 counts that element's sites, in the structure's order.", "The formation energy is relative to bcc V, bcc W and antiferromagnetic bcc Cr.", "Our list of phases has no other structure of this formula, so none was compared.", "r²SCAN puts the magnetic metals Cr, Fe and Co too low in energy beside many of their compounds, so one that has been made can seem unstable, most of all where that element is among its competing phases. In our tests, the formation energies of CoSb, Co₂P, Zr₂Co, HfCo₂, FeGe, FeSi and Cr₃Si lay about 0.1 to 0.2 eV per atom above measured ones, but those of Pt's alloys with Cr or Fe (CrPt₃, FePt, FePt₃ and Fe₃Pt) lay about as far below.", "r²SCAN can give a metal moments that are too large, or that the real one lacks, and can choose the wrong order."], "structure": {"cell": {"a": 2.973, "c": 14.84}, "sites": [["V", "1a", 0, 0, 0], ["V", "2g", 0, 0, 0.1958], ["V", "2g", 0, 0, 0.393], ["W", "1d", 0.5, 0.5, 0.5], ["Cr", "2h", 0.5, 0.5, 0.0986], ["Cr", "2h", 0.5, 0.5, 0.2957]], "relaxed_in": "r²SCAN", "before_relaxation": {"source": "a calculated one from the Alexandria database", "space_group": "P4/mmm", "cell": {"a": 2.95, "c": 14.82}, "sites": [["V", "1a", 0, 0, 0], ["V", "2g", 0, 0, 0.1951], ["V", "2g", 0, 0, 0.3902], ["W", "1d", 0.5, 0.5, 0.5], ["Cr", "2h", 0.5, 0.5, 0.0977], ["Cr", "2h", 0.5, 0.5, 0.294]]}}, "values": {"formation_energy_eV_per_atom": 0.019, "energy_above_hull_meV_per_atom": 40, "cohesive_energy_eV_per_atom": 4.51, "band_gap_eV": 0.0, "states_at_fermi_level_per_eV_per_atom": 0.9, "unenhanced_sommerfeld_coefficient_mJ_per_K2_per_mol_of_atoms": 2.12, "density_g_per_cm3": 8.19, "volume_Å3_per_atom": 13.12, "magnetic_order": "antiferromagnetic", "kind_of_order_is_decided_in_this_method": true, "net_moment_μB_per_formula_unit": 0.0, "formation_energy_with_spin_orbit_eV_per_atom": 0.02, "band_gap_with_spin_orbit_eV": 0.0, "states_at_fermi_level_with_spin_orbit_per_eV_per_atom": 0.9, "dimensions_of_bonding": 3, "is_polar": false, "nearest_neighbours_Å": {"V–Cr": 2.55, "V–W": 2.63}, "neighbours": {"V1": "8 Cr at 2.56 Å and 6 V (2 at 2.91 and 4 at 2.97 Å)", "V2": "8 Cr (4 at 2.55 and 4 at 2.57 Å) and 6 V (1 at 2.91, 1 at 2.93 and 4 at 2.97 Å)", "V3": "4 Cr at 2.55 Å, 4 W at 2.63 Å and 6 V (1 at 2.93, 4 at 2.97 and 1 at 3.18 Å)", "W": "8 V at 2.63 Å, 4 W at 2.97 Å and 2 Cr at 3.03 Å", "Cr1": "8 V (4 at 2.55 and 4 at 2.56 Å) and 6 Cr (1 at 2.92, 1 at 2.93 and 4 at 2.97 Å)", "Cr2": "8 V (4 at 2.55 and 4 at 2.57 Å), 5 Cr (1 at 2.92 and 4 at 2.97 Å) and 1 W at 3.03 Å"}, "lowest_mixture_of_other_formulas": [{"formula": "V9W", "space_group": "P2_1/m", "share_of_atoms": 0.429, "formation_energy_eV_per_atom": -0.027, "structure_is_by_analogy": true}, {"formula": "Cr", "share_of_atoms": 0.4}, {"formula": "V2W", "space_group": "P-3m1", "share_of_atoms": 0.171, "formation_energy_eV_per_atom": -0.06, "structure_is_from": "Alexandria"}], "energy_above_that_mixture_meV_per_atom": 40}, "run_times": {"relaxation_and_ground_state": ["The learned potential PET-OMat, first guess at the structure, which DFT may not use (10 atoms): 10 s on 4 vCPUs (AMD EPYC).", "r²SCAN single point, 2 runs (10 atoms, spin-polarised): 31 s (64 k-points) and 65 s (256 k-points, light settings) on 4 vCPUs (AMD EPYC).", "r²SCAN relaxation, 7 runs (spin-polarised): from 18 s (10 atoms, 288 k-points, 8 steps) to 52 s (20 atoms, 338 k-points, 4 steps) on 16 vCPUs (AMD EPYC), summing to 3.2 min.", "r²SCAN single point, 79 runs (10 atoms): from 11 s (288 k-points, light settings) to 2.1 min (288 k-points, spin-polarised, light settings) on 4 vCPUs (AMD EPYC), summing to 44 min.", "r²SCAN single point, 8 runs (20 atoms, spin-polarised): from 12 s (144 k-points, light settings) to 40 s (128 k-points, light settings) on 16 vCPUs (AMD EPYC), summing to 2.6 min.", "r²SCAN single point with band energies (20 atoms, 338 k-points, bands at 126 k-points, spin-polarised): 53 s on 16 vCPUs (AMD EPYC).", "r²SCAN single point with density of states (20 atoms, 98 k-points, 784-point k-mesh for the density of states, spin-polarised): 33 s on 16 vCPUs (AMD EPYC).", "r²SCAN+SOC single point with density of states (20 atoms, 98 k-points, 784-point k-mesh for the density of states): 1.9 min on 16 vCPUs (AMD EPYC).", "Together these used 5.5 vCPU-hours."]}}